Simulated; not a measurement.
{"formula": "Ti4Nb2C3As3", "space_group": "C2/c", "property": "relaxed structure and formation energy", "method": {"name": "r²SCAN", "program": "dft", "known_error": "On compounds other than oxides and halides in our tests, it missed measured formation enthalpies by 0.06 eV per atom and volumes by 1.6% on average. Its competing phases and elements may have used any of our builds. Put on one zero, their energies agreed within 0.13 meV per atom in nine of ten, but about one magnetic run in fifty ended in another state."}, "notes": ["A learned potential took the relaxation's first steps, and DFT finished it. No distortion of lower symmetry was looked for, except any that an order of spins or orbitals brings, so the crystal may be unstable against one.", "In our tests the cohesive energies of 22 transition metals missed by 0.4 eV per atom on average, and a compound carries its elements' errors in proportion.", "The states at the Fermi level are averaged over about 0.1 eV.", "A label such as Ti1 counts that element's sites, in the structure's order.", "The formation energy is relative to ω-Ti (lower in r²SCAN than its usual form), bcc Nb, graphite and black As (not its usual form).", "Our list of phases has no other structure of this formula, so none was compared."], "values": {"formation_energy_eV_per_atom": -0.954, "energy_above_hull_meV_per_atom": 0, "cohesive_energy_eV_per_atom": 6.21, "band_gap_eV": 0.0, "states_at_fermi_level_per_eV_per_atom": 0.39, "unenhanced_sommerfeld_coefficient_mJ_per_K2_per_mol_of_atoms": 0.91, "density_g_per_cm3": 6.49, "volume_Å3_per_atom": 13.61, "magnetic_order": "none", "dimensions_of_bonding": 3, "is_polar": false, "nearest_neighbours_Å": {"Ti–C": 2.16, "Nb–C": 2.19, "Ti–As": 2.59}, "neighbours": {"Ti1 and Ti2": "3 C at 2.16 to 2.21 Å, 3 As at 2.59 to 2.61 Å, 5 Ti at 2.94 to 3.29 Å and 4 Nb at 2.96 to 3.28 Å [TiC₃As₃ octahedron, angles 76 to 96°]", "Nb": "3 C (1 at 2.19 and 2 at 2.23 Å), 3 As (2 at 2.65 and 1 at 2.66 Å), 8 Ti (2 at 2.96, 4 at 3.25 and 2 at 3.28 Å) and 1 Nb at 2.98 Å [NbC₃As₃ octahedron, angles 78 to 96°]", "C1": "2 Nb at 2.19 Å and 4 Ti (2 at 2.20 and 2 at 2.21 Å)", "C2": "4 Ti (2 at 2.16, 1 at 2.20 and 1 at 2.21 Å) and 2 Nb at 2.23 Å", "As1 and As2": "4 Ti at 2.59 to 2.61 Å and 2 Nb at 2.65 to 2.66 Å"}, "lowest_mixture_of_other_formulas": [{"formula": "Ti2Nb4C3As3", "space_group": "C2/c", "share_of_atoms": 0.5, "formation_energy_eV_per_atom": -0.877, "structure_is_from": "OQMD"}, {"formula": "Ti3C2As", "space_group": "P6_3/mmc", "share_of_atoms": 0.375, "formation_energy_eV_per_atom": -1.012, "structure_is_from": "OQMD"}, {"formula": "TiAs", "space_group": "P6_3/mmc", "share_of_atoms": 0.125, "formation_energy_eV_per_atom": -1.06, "structure_is_from": "the Materials Project"}], "energy_above_that_mixture_meV_per_atom": -4}, "structure": {"cell": {"a": 9.774, "b": 5.652, "c": 12.268, "beta": 105.39}, "sites": [["Ti", "8f", 0.1154, 0.0808, 0.0959], ["Ti", "8f", 0.2168, 0.0848, 0.4041], ["Nb", "8f", 0.0522, 0.4158, 0.9034], ["C", "4c", 0.25, 0.25, 0], ["C", "8f", 0.085, 0.2453, 0.5], ["As", "4e", 0, 0.9261, 0.25], ["As", "8f", 0.1716, 0.4116, 0.2503]], "relaxed_in": "r²SCAN", "before_relaxation": {"source": "a calculated one from the Open Quantum Materials Database", "space_group": "C2/c", "cell": {"a": 9.736, "b": 5.629, "c": 12.43, "beta": 105.14}, "sites": [["Ti", "8f", 0.1149, 0.0813, 0.0945], ["Ti", "8f", 0.2174, 0.0847, 0.4055], ["Nb", "8f", 0.0522, 0.4157, 0.9036], ["C", "4c", 0.25, 0.25, 0], ["C", "8f", 0.0849, 0.2457, 0.5], ["As", "4e", 0, 0.9288, 0.25], ["As", "8f", 0.1729, 0.4108, 0.2503]]}}, "notes_on_the_results": {"notes": ["The hull is built from a list of measured and predicted phases of these elements, in the same method. Most of those were relaxed by a learned potential and then loosely by DFT, which in a few left the potential's cell as it was. Where a further search of such a phase's structure and magnetic order ended lower and lowers the hull, that result counts.", "Through its 3 C and 3 As, each Ti shares a face with 1 Ti, edges with 5 Ti and 4 Nb, and corners with 5 Ti (Ti–C/As–Ti 140 to 180°) and 4 Nb. Through its 3 C and 3 As, Nb shares a face with 1 Nb, edges with 8 Ti and 1 Nb, and corners with 8 Ti and 1 Nb (Nb–C–Nb 180°).", "The relaxed crystal is itself among the listed phases, one from OQMD.", "No lower state came from starting with parallel spins."]}, "run_times": {"relaxation_and_ground_state": ["The learned potential PET-MAD, first guess at the structure, which DFT may not use (24 atoms): 20 s on 4 vCPUs (AMD EPYC).", "r²SCAN single point (24 atoms, 32 k-points, spin-polarised): 53 s on 4 vCPUs (Intel Xeon).", "r²SCAN single point, 4 runs (24 atoms): from 13 s (96 k-points, light settings) to 43 s (288 k-points) on 16 vCPUs (Intel Xeon), summing to 1.7 min.", "r²SCAN relaxation (24 atoms, 144 k-points, 5 steps): 16 s on 16 vCPUs (AMD EPYC).", "r²SCAN single point with band energies (24 atoms, 144 k-points, bands at 219 k-points): 68 s on 16 vCPUs (Intel Xeon).", "Together these used 55 vCPU-minutes."]}}